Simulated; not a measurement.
{"formula": "NdFe3(BO3)4", "space_group": "R32", "property": "surface energy and band edges", "of": {"face": "(1 1 -2 3)", "terminations": ["O, with half a plane of O at 0.14 Å, Nd at 0.35 Å, half a plane of B at 0.46 Å, half a plane of O at 0.81 Å, O at 1.06 Å, BO at 1.23 Å, half a plane of Fe at 1.36 Å and O at 1.88 Å beneath it as cut", "2 O, with B at 0.32 Å, half a plane of Fe at 0.43 Å, O at 0.82 Å, half a plane of O at 0.97 Å, Fe at 1.22 Å, half a plane of B at 1.33 Å, O at 1.54 Å, half a plane of O at 1.65 Å and O at 2.17 Å beneath it as cut"]}, "method": {"name": "r²SCAN+U (U = 2.5 eV on Fe) on a slab, with HSE06 for the band edges that are marked so", "program": "our DFT code", "known_error": "Magnets with a gap are untested, and on ten faces of other crystals ionisation energies were on average 0.8 eV too low in r²SCAN and 0.4 eV off in HSE06, and up to 1.7 and 1.1 too low. No slab in those tests had a U."}, "notes": ["The slab was started in the crystal's magnetic order, and no other was tried at the face.", "The band edges are the crystal's own, and leave out the face's states in the gap, which either side may hold.", "The moments are sizes, for each element's outermost atoms, however deep those lie. Each is within a sphere whose radius is about 0.4 of its atom's shortest bond, so a change in that bond at the face changes the value by that alone.", "The cut isn't flat, but goes round some atoms.", "The cut breaks 9.9 Fe–O (1.97 to 2.06 Å) and 3.3 Nd–O (2.41 Å) bonds per nm², for the two new faces together.", "The slab's two sides differ, so its energy and stress are their means, and any pair of numbers is in the order of the terminations.", "With a U, the d or f electrons at a face may have several states, and no other was sought.", "The band edges leave out the 4f levels of Nd, which may really lie in the gap and set the ionisation energy or the affinity.", "The slab is bare and stoichiometric. A learned potential (PET-OMat) chose its cut and starting positions, from which r²SCAN+U relaxed it, with its middle held. A reconstruction may have been missed.", "The remaining notes are on the crystal's structure and ground state.", "Nd is calculated as trivalent, with its 4f electrons held in the core, so their moment and levels are left out. Its PAW file is pslibrary's, regenerated with an added f projector that was set by agreement with VASP.", "In our tests on oxides, the gap in r²SCAN with a U missed measured ones by 0.5 eV on average, and was about as often too wide as too narrow.", "r²SCAN+U can choose the wrong magnetic order, or give one to a crystal that really has none."], "values": {"mean_surface_energy_J_per_m2": 1.02, "ionisation_energy_eV": [6.81, 7.09], "electron_affinity_eV": [4.16, 4.44], "ionisation_energy_hse06_eV": [7.61, 7.86], "electron_affinity_hse06_eV": [3.88, 4.13], "filled_surface_states_above_valence_top_eV": 0.62, "empty_surface_states_below_conduction_bottom_eV": 0.57, "mean_tensile_surface_stress_averaged_over_directions_N_per_m": 1.0, "outer_atoms_move_out_from_slab_middle_A": [{"O": 0.14}, {"O": -0.14}], "moment_within_spheres_of_topmost_atoms_μB": [{"Fe": 3.94}, {"Fe": 3.76}], "their_moment_within_spheres_in_the_crystal_μB": [{"Fe": 4.03}, {"Fe": 4.03}]}, "structure": {"cell": {"a": 9.614, "c": 7.643}, "sites": [["Nd", "3a", 0, 0, 0], ["Fe", "9d", 0.5497, 0, 0], ["B", "3b", 0, 0, 0.5], ["B", "9e", 0.4472, 0, 0.5], ["O", "9e", 0.5906, 0, 0.5], ["O", "9e", 0.8564, 0, 0.5], ["O", "18f", 0.0249, 0.214, 0.1854]], "relaxed_in": "r²SCAN+U (U = 2.5 eV on Fe)", "starting_structure": "a measured one from the Crystallography Open Database", "slab": {"atoms": 320, "thickness_A": 18.0, "surface_cell": {"a": 12.21, "b": 15.54, "gamma": 72.6}}}, "ground_state": {"method": "r²SCAN+U", "program": "our DFT code", "energy_above_hull_meV_per_atom": 15, "magnetic_order_without_4f_moments": "antiferromagnetic"}, "notes_on_the_results": {"notes": ["Another cut of this face gives 1.05 J/m², as the mean of its two sides."]}, "run_times": {"this_property": ["The learned potential PET-OMat, first guess at the structure, which DFT may not use (40 atoms): 8 s on 4 vCPUs (Intel Xeon).", "The learned potential PET-OMat, screening and relaxations of candidate slabs, 5 runs: from 8 s (at most 96 atoms) to 15 min (at most 200 atoms, 9 faces) on 16 vCPUs (AMD EPYC), summing to 30 min.", "Our DFT code, r²SCAN+U single point, 18 runs (spin-polarised): from 27 s (40 atoms, 45 k-points) to 16 min (320 atoms, 4 k-points, cell with vacuum) on 16 vCPUs, summing to 68 min.", "Our DFT code, r²SCAN+U relaxation in a fixed cell, 6 runs (spin-polarised, cell with vacuum): from 91 s (80 atoms, 6 k-points, 6 steps) to 6.5 min (200 atoms, 4 k-points, 6 steps) on 16 vCPUs (AMD EPYC), summing to 24 min.", "Our DFT code, r²SCAN+U relaxation in a fixed cell, 2 runs (320 atoms, 4 k-points, spin-polarised, cell with vacuum): 7.4 min (6 steps) and 11 min (7 steps) on 32 vCPUs (AMD EPYC).", "Our DFT code, r²SCAN+U single point with band energies, 4 runs (spin-polarised): from 13 s (40 atoms, 3×3×3 k-mesh, bands at 1 k-point) to 27 min (320 atoms, 4 k-points, bands at 14 k-points, cell with vacuum) on 16 vCPUs (AMD EPYC), summing to 42 min.", "Our DFT code, r²SCAN+U single point with band energies (320 atoms, 4 k-points, bands at 14 k-points, spin-polarised, cell with vacuum): 16 min on 32 vCPUs (AMD EPYC).", "Our DFT code, HSE06 single point with band energies (40 atoms, 3×3×3 k-mesh, bands at 2 k-points, spin-polarised): 5.4 min on 16 vCPUs (Intel Xeon).", "Our DFT code, HSE06 single point, 4 runs (spin-polarised, cell with vacuum): from 45 min to 70 min (both of those: 200 atoms, 1 k-point) on 32 vCPUs, summing to 3.8 h.", "Together these used 186 vCPU-hours.", "These runs were for 4 cuts of its faces together."]}}